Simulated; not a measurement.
{"formula": "Na2In2B2P4O16(OH)2", "space_group": "P2_1/c", "property": "band gap", "method": {"name": "HSE06, without phonons or spin–orbit coupling, but for the values that name the coupling", "program": "dft"}, "notes": ["HSE06's band edges were sought on its k-mesh, at points where the ground state's bands lie at or near their edges, and where its own levels pointed to a narrower gap. So a place that symmetry doesn't fix is usually taken from those bands, and is only rough.", "Coordinates of k are in the reciprocal axes of the conventional cell."], "values": {"band_gap_eV": 6.3, "gap_type": "indirect", "valence_top_at": "near k = (0.43, 0, −0.37)", "conduction_bottom_at": "Γ", "least_direct_gap_eV": 6.36, "least_direct_gap_at": "Γ", "band_gap_with_spin_orbit_eV": 6.3}, "structure": {"cell": {"a": 5.156, "b": 16.977, "c": 9.001, "beta": 121.87}, "sites": [["Na", "4e", 0.0162, 0.1685, 0.1583], ["In", "4e", 0.4883, 0.6594, 0.8096], ["H", "4e", 0.6297, 0.4914, 0.1559], ["B", "4e", 0.3534, 0.5237, 0.2435], ["P", "4e", 0.2451, 0.6684, 0.0875], ["P", "4e", 0.2604, 0.0901, 0.9239], ["O", "4e", 0.0164, 0.6392, 0.6271], ["O", "4e", 0.0489, 0.1991, 0.5724], ["O", "4e", 0.1581, 0.5873, 0.1318], ["O", "4e", 0.1638, 0.0197, 0.7923], ["O", "4e", 0.3593, 0.7201, 0.2492], ["O", "4e", 0.3616, 0.0558, 0.107], ["O", "4e", 0.4496, 0.0291, 0.6506], ["O", "4e", 0.5012, 0.658, 0.0497], ["O", "4e", 0.52, 0.1346, 0.9287]], "relaxed_in": "r²SCAN", "starting_structure": "a calculated one from the Materials Project"}, "ground_state": {"method": "r²SCAN", "program": "dft", "energy_above_hull_meV_per_atom": 0, "band_gap_eV": 5.11, "magnetic_order": "none"}, "notes_on_the_results": {"notes": ["Spin–orbit coupling doesn't change the gap in r²SCAN on this structure, and so is taken not to change HSE06's."], "on_the_method": {"known_error": "In our tests on 19 crystals other than halides to which it gave over 6 eV, HSE06 missed the measured gap, mostly an edge of absorption, by 0.65 eV on average, and was usually too narrow."}}, "run_times": {"this_property": ["HSE06 single point with band energies (60 atoms, 8 k-points, bands at 6 k-points): 48 s on 32 vCPUs (Intel Xeon).", "r²SCAN+SOC single point with band energies (60 atoms, 18 k-points, with a search for the band edges over many further k-points): 62 s on 16 vCPUs (Intel Xeon).", "Together these used 42 vCPU-minutes.", "Of these, the runs added for a study of the band edges with spin–orbit coupling (methods run: r²SCAN+SOC) used 17 vCPU-minutes.", "A calculation may also rest on runs that weren't added for it."]}}